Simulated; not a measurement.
{"formula": "La2CoZnIn", "space_group": "P4/mmm", "property": "Bader charges", "method": {"name": "r²SCAN, with Bader's analysis of the density", "program": "our DFT code", "known_error": "In our tests on over 100 crystals, our DFT code's and VASP's mean charges of an element differed by 0.01 e in the median, and by about 0.3 e at most, in perchlorates, where our DFT code's match a calculation with all the electrons."}, "notes": ["A Bader charge is not an oxidation state: in a salt it's usually smaller, and in an alloy it also counts how the atoms share the space.", "Our own script averages the atoms' charges, and gives any maximum of the density on a bond between two like atoms of a non-metal or metalloid to those atoms.", "Electrons between the atoms, as in an electride, count as an atom's unless the density has a maximum there.", "The remaining notes are on the crystal's structure and ground state.", "r²SCAN puts the magnetic metals Cr, Fe and Co too low in energy beside many of their compounds, so one that has been made can seem unstable, most of all where that element is among its competing phases."], "values": {"mean_charges_e": {"La": 1.15, "Co": -0.98, "Zn": -0.26, "In": -1.06}, "mean_basin_volumes_Å3": {"La": 24.8, "Co": 17.5, "Zn": 22.4, "In": 38.5}}, "structure": {"cell": {"a": 5.185, "c": 4.761}, "sites": [["La", "2e", 0, 0.5, 0.5], ["Co", "1b", 0, 0, 0.5], ["Zn", "1a", 0, 0, 0], ["In", "1c", 0.5, 0.5, 0]], "relaxed_in": "r²SCAN", "starting_structure": "a calculated one from the Alexandria database"}, "ground_state": {"method": "r²SCAN", "program": "our DFT code", "energy_above_hull_meV_per_atom": 147, "magnetic_order": "none"}, "run_times": {"this_property": ["Our DFT code, r²SCAN single point with Bader charges (5 atoms, 686 k-points): 19 s on 4 vCPUs (AMD EPYC)."]}}